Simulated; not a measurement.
{"formula": "CrMnPd4Ga2", "space_group": "P4/mmm", "property": "electric field gradients and quadrupole couplings", "method": {"name": "r²SCAN", "program": "our DFT code", "known_error": "In our tests on 74 crystals, none a known magnet or with a U, 83 quadrupole couplings lay typically 10% from the measured ones, but small ones can be far off, and in four salts with nearly degenerate d orbitals Fe's Mössbauer splittings were mostly 1.6 to 3 times too large."}, "notes": ["The gradients are for atoms at rest. Vzz is the tensor's principal value of largest size. A coupling is the size of eQVzz/h, for the isotope's tabulated quadrupole moment Q (Stone, IAEA, INDC(NDS)-0833, 2021). A site's number counts its element's sites in the structure's order.", "The gradient at Pd is what is left of large parts that cancel. In our repeats of gradients over 0.3 × 10²¹ V/m² that passed our other checks, our DFT code's and VASP's sizes differed by over a quarter at 3 of 36 sites of Pd and 12 of 55 of Pt.", "The gradients are those of the magnetic state, whose order, uneven filling of the orbitals or slight distortion can give a site a gradient or an asymmetry that the structure's symmetry forbids. Where it makes a site's atoms differ, the largest is given. An NQR line leaves out the hyperfine field of that order, which would split it.", "The remaining notes are on the crystal's structure and ground state.", "r²SCAN puts the magnetic metals Cr, Fe and Co too low in energy beside many of their compounds, so one that has been made can seem unstable, most of all where that element is among its competing phases.", "r²SCAN can give a metal moments that are too large, or that the real one lacks, and can choose the wrong order."], "caution": "Some of these results are doubtful; see the notes after them.", "values": {"sites": {"Cr": {"Vzz_1e21_V_per_m2": -2.39, "asymmetry": 0.0, "isotope": "53Cr", "quadrupole_coupling_size_MHz": 8.66, "highest_NQR_line_MHz": 4.33}, "Mn": {"Vzz_1e21_V_per_m2": -1.0, "asymmetry": 0.0, "isotope": "55Mn", "quadrupole_coupling_size_MHz": 7.99, "highest_NQR_line_MHz": 2.4}, "Pd": {"Vzz_1e21_V_per_m2": 3.87, "asymmetry": 0.22, "isotope": "105Pd", "quadrupole_coupling_size_MHz": 61.8, "highest_NQR_line_MHz": 18.4}, "Ga1": {"Vzz_1e21_V_per_m2": -0.73, "asymmetry": 0.0, "Vzz_axis": "along c", "isotope": "69Ga", "quadrupole_coupling_size_MHz": 3.0, "highest_NQR_line_MHz": 1.5}, "Ga2": {"Vzz_1e21_V_per_m2": -0.2, "asymmetry": 0.0, "Vzz_axis": "along c", "isotope": "69Ga", "quadrupole_coupling_size_MHz": 0.828, "highest_NQR_line_MHz": 0.414}}}, "structure": {"cell": {"a": 4.045, "c": 7.129}, "sites": [["Cr", "1a", 0, 0, 0], ["Mn", "1d", 0.5, 0.5, 0.5], ["Pd", "4i", 0, 0.5, 0.2534], ["Ga", "1b", 0, 0, 0.5], ["Ga", "1c", 0.5, 0.5, 0]], "relaxed_in": "r²SCAN", "starting_structure": "a calculated one from the Open Quantum Materials Database"}, "ground_state": {"method": "r²SCAN", "program": "our DFT code", "energy_above_hull_meV_per_atom": 25, "magnetic_order": "ferrimagnetic"}, "notes_on_the_results": {"notes": ["At Ga1, a coarser mesh of k-points changes the gradient by 9%.", "At Ga2, a coarser mesh of k-points changes the gradient by 6%.", "By Löwdin's projections, Ga1's p orbital along the axis of Vzz holds 0.89 electrons, and the two across it 0.86 each on average; Ga2's p orbital along the axis of Vzz holds 0.84 electrons, and the two across it 0.80 each on average. These counts move charge from anions to cations, so they compare only between sites with like neighbours, and to about 0.03 electron. In our tests an imbalance of under 0.2 electron followed the gradient poorly.", "At Cr, Mn and Pd, a coarser mesh of k-points may change the gradient by up to a quarter, or by 0.04 × 10²¹ V/m² where it is small.", "The remaining notes are on the crystal's structure and ground state.", "The crystal's relaxation moved far from the starting structure."]}, "run_times": {"this_property": ["Our DFT code, r²SCAN single point with electric field gradients, 2 runs (8 atoms, spin-polarised): 57 s (1,536 k-points) and 1.7 min (3,136 k-points) on 16 vCPUs (Intel Xeon).", "Our DFT code, r²SCAN single point (8 atoms, 720 k-points, spin-polarised): 94 s on 4 vCPUs (Intel Xeon).", "Together these used 48 vCPU-minutes."]}}